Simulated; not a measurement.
{"fragment": "Cl", "formula": "Cl", "covered_by": "H*, 3 in the cell, or 2.6 a nm²", "face": "NiSi(111)", "about": "Part of a network of reactions for the thermal atomic layer deposition of NiSi on itself. The slab was cut from the crystal at rev-vdW-DF2's lattice (a = 5.156, b = 3.364, c = 5.600 Å), and is 8.2 Å thick, with its lowest 57% of atoms held and Ni and Si outermost. In rev-vdW-DF2 it had the lowest surface energy, by only 1 to 3%, of 39 endings of 9 low-index faces that aren't polar, each in its smallest cell, at chemical potentials midway between those of the film's equilibria with its two neighbouring solids. In rev-vdW-DF2's tests of this slab with Cl, CO and an adatom, a finer k-mesh than the energies' moved an energy of adsorption by up to 0.01 eV (0.8%), a wider cell (where the site was the same) by 0.009 eV (0.7%), and more held layers by 0.03 eV (2.3%), where the percentages are of those energies' mean size.", "method": "Plane-wave PAW DFT in our DFT code. rev-vdW-DF2 made the structures and vibrations, from starts that learned potentials proposed, and r²SCAN+rVV10, optB88-vdW and RPBE are single points on those structures. optB88-vdW is close kin to rev-vdW-DF2, so their agreement shows little. RPBE has no dispersion, so it binds large fragments too weakly, to the slab and to each other. A star marks what is adsorbed. Energies are electronic, with no zero-point energy unless they say so. PET-MAD ran with D3 dispersion. The slab is Ni42Si48, with its lowest 51 atoms held, in a cell of 1.16 nm² by 22.5 Å, with a dipole correction. Its k-mesh is 2×2 shifted for structures and 3×3 shifted for energies, which are extrapolated from a Gaussian smearing of 0.2 eV. Each energy had a search for lower electronic states. rev-vdW-DF2's also tested for a magnet, and the other methods have spin only where it found one. In a bond or a structure the slab's atoms are marked (s) and the layer's (l), and z is from the slab's highest atom under the layer alone. Atoms count as bonded within 1.22 times the sum of their covalent radii plus 0.1 Å, and hollows of different stacking aren't told apart. Wavenumbers are with the slab held still, so by the reduced mass the stretch of a bond to one of its atoms is too low, by up to about half where that atom is much the lighter. The layer is held still too, so the stretch of a heavy atom's bond to one of its light atoms can be several times too low. The layer's copies are spectators, and whatever the equation names is added to them. Every structure has that same count, which stay whole on the slab but are arranged anew, and its energy is taken against the layer alone, as its own search arranged it, which needn't be the lowest way. What is added can squeeze the spectators into the rest of a small cell, which can cost more than on a wide face at this coverage. Only a metal atom that is added, bare or in a complex, may bond to spectators, and not if one of its ligands is their like. Any other bond to one counts as another species, and so as another step. Whether such a layer would form, or last at a process's temperature, isn't tested here.", "the_layer_alone_in_rev-vdW-DF2": {"copies_by_their_bonds": {"H to 1 Si": 3}}, "known_errors": ["Against 9 binding energies of H, O and small molecules on Ru, Rh and Ir, derived from measurements, the mean absolute error was 0.33 eV (29% of the mean size) in rev-vdW-DF2, 0.49 (43%) in r²SCAN+rVV10, 0.33 (29%) in optB88-vdW and 0.29 (25%) in RPBE. In rev-vdW-DF2, all of them were too strong. RPBE's error is mostly that of NH₃ and two alkanes, which it binds too weakly or not at all. In rev-vdW-DF2, 7 differences between them of over 0.2 eV (0.61 on average) were 25% off, and 100% had the right sign. So rev-vdW-DF2 missed our pass mark (0.2 eV and 25%, with differences under 50% off and 85% right in sign). Trends between faces are barely tested. No measured case had a halogen, a precursor or a large ligand, or was on Mo or a compound.", "That check is of clean faces. Among spectators only two values were checked, water's binding among O on Ru and CO's barrier to burning among O on Rh (with 0.44 of a layer, against the measured 0.5), and the mean absolute error was 0.18 eV (20% of the mean size) in rev-vdW-DF2, 0.33 (37%) in r²SCAN+rVV10, 0.18 (21%) in optB88-vdW and 0.27 (30%) in RPBE. These are too few for a pass.", "A lower arrangement may exist. A fragment that is no step's reactant has seldom had such a start.", "Of 161 random states and tops on covered faces, a search twice as long from another seed found one lower by over 0.1 eV for 29 (18%), by 1.12 eV at most, and only a higher one for 25. It found one for 1 of the 2 that had none.", "In 14 random cases with no spin in the narrower cells, VASP's r²SCAN+rVV10 gave the saddles' heights over their two ends within 0.008 eV of this program's on average (1.0% of their mean size), and 0.04 eV at worst."], "search": "The learned potential PET-MAD relaxed 62 starts, and then 32 changes to the lowest. Another learned potential relaxed the lowest again. DFT relaxed 4 of the proposed structures.", "reaction": "Cl(g) → Cl*", "its_energy_eV": {"covered": {"rev-vdW-DF2": -3.47, "r²SCAN+rVV10": -3.58, "optB88-vdW": -3.45, "RPBE": -3.03, "range": "0.55 eV, 16% of their mean size (0.13 eV without RPBE)", "signs": "agree"}, "clean": {"rev-vdW-DF2": -3.84, "r²SCAN+rVV10": -3.98, "optB88-vdW": -3.82, "RPBE": -3.45}}, "rise_from_the_clean_face_eV": {"rev-vdW-DF2": 0.37, "r²SCAN+rVV10": 0.4, "optB88-vdW": 0.37, "RPBE": 0.42, "range": "0.05 eV, 13% of their mean size (0.03 eV without RPBE)", "signs": "agree"}, "in_rev-vdW-DF2": {"bonded": "Cl to 1 Si", "bonded_on_the_clean_face": "Cl to 1 Si", "bonds_to_the_slab_Å": {"Cl1–Si(s)": [2.1]}, "bader_charge_e": -0.73, "work_function_eV": {"the_layer_alone": 4.91, "with_it": 5.07}, "to_the_nearest_spectators_Å": ["Cl1–H(l) 3.50", "Cl1–H(l) 6.00", "Cl1–H(l) 6.39"], "structure_Å": "Cl1 0.00 0.00 2.02; Si(s) 0.50 -0.05 -0.01; H(l) 0.11 3.41 1.20; H(l) -5.15 3.03 1.45; H(l) 5.43 -3.33 1.47"}, "run_times": ["a search for a fragment's layers with the learned potential PET-MAD (117 atoms): 1,780 s on 16 vCPUs (AMD EPYC).", "anneals by molecular dynamics, and relaxations with a learned potential, and not DFT (93 atoms): 86 s on one shared H100.", "relaxations with a learned potential, and not DFT, 2 runs (93 to 94 atoms): 1 s each on one shared H100.", "rev-vdW-DF2 relaxation of a slab in our DFT code, 9 runs (93 to 94 atoms): 47 to 192 s each on 16 vCPUs (AMD EPYC, Intel Xeon).", "rev-vdW-DF2 single point on a slab in our DFT code, with a search for lower electronic states, 3 runs (93 to 94 atoms): 102 to 485 s each on 16 vCPUs (AMD EPYC, Intel Xeon).", "a search for a fragment's poses with the learned potential PET-MAD (91 atoms): 114 s on 16 vCPUs (AMD EPYC).", "a search for a fragment's poses among spectators with the learned potential PET-MAD (94 atoms): 165 s on 16 vCPUs (AMD EPYC).", "r²SCAN+rVV10 single point on a slab in our DFT code, with a search for lower electronic states, 2 runs (93 to 94 atoms): 174 to 426 s each on 16 vCPUs (AMD EPYC, Intel Xeon).", "optB88-vdW single point on a slab in our DFT code, with a search for lower electronic states, 2 runs (93 to 94 atoms): 53 to 128 s each on 16 vCPUs (AMD EPYC, Intel Xeon).", "RPBE single point on a slab in our DFT code, with a search for lower electronic states, 2 runs (93 to 94 atoms): 37 to 43 s each on 16 vCPUs (AMD EPYC).", "rev-vdW-DF2 force constants of an adsorbate by finite differences in our DFT code (94 atoms): 93 s on 16 vCPUs (AMD EPYC)."]}